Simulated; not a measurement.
{"formula": "La5GaSe8", "space_group": "I-4", "property": "phonon spectrum", "method": {"name": "harmonic phonons by finite displacements in r²SCAN+rVV10", "program": "The DFT code for the forces and phonopy 4.13 for the interpolation, with our own scripts for the force constants and sums", "known_error": "In our tests of r²SCAN on insulators without moments, the highest optical frequency at Γ, without any longitudinal shift, was typically 1.3% from the measured one (91 crystals) and the entropy at 298 K 1.2% (62), with nine in ten within about 6 and 4%, but one soft polar mode was 30% too low."}, "notes": ["The force constants are from frozen waves at 4 distinct wavevectors, on a superlattice that is at least 15 Å across.", "The LO–TO splitting is from Born charges and ε∞ found by perturbation theory with r²SCAN.", "The optical frequencies at Γ are without the shift of the longitudinal modes.", "The sums over the modes are given whether or not the crystal survives to each temperature, and leave out anharmonicity and thermal expansion.", "An instability between the calculated wavevectors could be missed, as could a weak one to a uniform strain.", "The Debye temperature is that of a Debye spectrum with the same mean frequency, and can lie far from the usual one, which rests on the sound waves.", "The dispersion's lines are in the reciprocal axes of the conventional cell, and run from Γ up to the wave that doubles the primitive cell. A point with * is interpolated, which is least sure for the lowest branches, and can make a real mode imaginary. At ζ = 0 the longitudinal modes have their shift for that direction.", "Wavevectors q are in the reciprocal axes of the conventional cell.", "The remaining notes are on the crystal's structure and ground state.", "The gap in r²SCAN+rVV10 is typically 20 to 30% too narrow, by our tests."], "values": {"has_imaginary_modes": false, "highest_frequency_cm-1": 208, "optical_frequencies_at_gamma_cm-1": [45, 52, 52, 72, 77, 77, 80, 82, 83, 83, 90, 101, 101, 105, 106, 106, 108, 113, 118, 121, 127, 127, 138, 138, 138, 145, 145, 145, 145, 149, 153, 155, 155, 157, 159, 172, 172, 172, 174], "highest_longitudinal_frequency_at_gamma_cm-1": 208, "frequencies_at_zone_boundary_cm-1": {"q = (1/2, 1/2, 0)": [41, 43, 55, 58, 60, 63, 71, 72, 79, 80, 83, 84, 90, 94, 97, 99, 99, 101, 104, 113, 114, 119, 120, 122, 124, 131, 136, 139, 142, 142, 148, 151, 153, 158, 158, 163, 163, 167, 168, 172, 185, 192], "q = (1/2, 0, 1/2)": [42, 46, 49, 56, 59, 59, 69, 75, 77, 81, 86, 87, 90, 93, 94, 97, 101, 105, 107, 108, 114, 119, 122, 124, 126, 130, 132, 134, 140, 141, 143, 148, 152, 159, 162, 163, 166, 167, 170, 174, 189, 190], "q = (0, 0, 1)": [45, 53, 53, 58, 58, 58, 62, 62, 65, 74, 78, 78, 83, 83, 96, 112, 112, 114, 116, 116, 122, 124, 128, 128, 132, 132, 132, 136, 140, 141, 145, 145, 149, 149, 150, 153, 164, 173, 175, 175, 177, 177]}, "dispersion_cm-1": {"(ζ, 0, 0)": {"ζ = 0": [0, 0, 0, 45, 52, 61, 72, 77, 79, 80, 82, 83, 85, 90, 101, 101, 105, 107, 108, 110, 113, 118, 121, 127, 134, 138, 138, 143, 145, 145, 145, 149, 153, 153, 155, 157, 159, 171, 172, 172, 174, 199], "ζ = 1/2*": [33, 36, 46, 55, 57, 66, 69, 72, 77, 77, 81, 84, 87, 91, 93, 98, 102, 105, 110, 113, 116, 122, 124, 125, 131, 133, 136, 138, 141, 145, 147, 150, 151, 153, 156, 162, 162, 168, 170, 172, 179, 193], "ζ = 1": [45, 53, 53, 58, 58, 58, 62, 62, 65, 74, 78, 78, 83, 83, 96, 112, 112, 114, 116, 116, 122, 124, 128, 128, 132, 132, 132, 136, 140, 141, 145, 145, 149, 149, 150, 153, 164, 173, 175, 175, 177, 177]}, "(ζ, ζ, 0)": {"ζ = 0": [0, 0, 0, 45, 52, 61, 72, 77, 79, 80, 82, 83, 85, 90, 101, 101, 105, 107, 108, 110, 113, 118, 121, 127, 134, 138, 138, 143, 145, 145, 145, 149, 153, 153, 155, 157, 159, 171, 172, 172, 174, 199], "ζ = 1/4*": [25, 32, 46, 50, 55, 59, 70, 74, 79, 81, 84, 86, 87, 89, 96, 99, 102, 105, 108, 112, 115, 119, 121, 128, 130, 134, 137, 140, 142, 144, 149, 150, 152, 153, 156, 158, 163, 169, 171, 173, 178, 197], "ζ = 1/2": [41, 43, 55, 58, 60, 63, 71, 72, 79, 80, 83, 84, 90, 94, 97, 99, 99, 101, 104, 113, 114, 119, 120, 122, 124, 131, 136, 139, 142, 142, 148, 151, 153, 158, 158, 163, 163, 167, 168, 172, 185, 192]}, "(0, 0, ζ)": {"ζ = 0": [0, 0, 0, 50, 52, 52, 72, 77, 77, 80, 82, 83, 83, 91, 101, 101, 105, 107, 107, 109, 113, 121, 127, 127, 127, 138, 138, 139, 145, 145, 145, 146, 153, 155, 155, 157, 159, 172, 172, 172, 174, 208], "ζ = 1/2*": [35, 35, 49, 56, 56, 60, 67, 67, 74, 78, 83, 87, 87, 93, 93, 97, 106, 106, 106, 108, 121, 123, 125, 125, 129, 133, 133, 136, 139, 145, 145, 147, 149, 158, 158, 158, 165, 167, 173, 173, 176, 199], "ζ = 1": [45, 53, 53, 58, 58, 58, 62, 62, 65, 74, 78, 78, 83, 83, 96, 112, 112, 114, 116, 116, 122, 124, 128, 128, 132, 132, 132, 136, 140, 141, 145, 145, 149, 149, 150, 153, 164, 173, 175, 175, 177, 177]}}, "density_of_states": {"bin_width_cm-1": 20, "percent_of_modes": [0, 2, 10, 11, 14, 14, 17, 15, 12, 4, 0]}, "mean_frequency_cm-1": 115, "mean_frequency_by_element_cm-1": {"La": 106, "Ga": 61, "Se": 128}, "debye_temperature_of_the_mean_frequency_K": 221, "widest_gap_cm-1": 0, "zero_point_energy_meV_per_atom": 21.4, "vibrational_free_energy_meV_per_atom": {"50 K": 20, "100 K": 14, "200 K": -12, "298 K": -50, "600 K": -211, "1000 K": -484}, "vibrational_entropy_J_per_K_mol_atoms": {"50 K": 6.2, "100 K": 17.2, "200 K": 32.4, "298 K": 41.9, "600 K": 59.1, "1000 K": 71.8}, "isochoric_heat_capacity_J_per_K_mol_atoms": {"50 K": 11.4, "100 K": 19.7, "200 K": 23.4, "298 K": 24.2, "600 K": 24.8, "1000 K": 24.9}, "isochoric_specific_heat_at_298_K_J_per_g_K": 0.243, "mean_on_site_force_constant_N_per_m": {"La": 104, "Ga": 17, "Se": 82}, "rms_displacement_along_one_axis_at_298_K_Å": {"La": 0.091, "Ga": 0.19, "Se": 0.097}, "rms_displacement_along_one_axis_at_0_K_Å": {"La": 0.037, "Ga": 0.066, "Se": 0.044}, "rms_displacement_by_axis_at_298_K_Å": {"La": {"c": 0.09, "perpendicular to c": 0.092}, "Ga": {"c": 0.213, "perpendicular to c": 0.177}, "Se": {"c": 0.094, "perpendicular to c": 0.099}}}, "structure": {"cell": {"a": 9.078, "c": 9.039}, "sites": [["La", "2a", 0, 0, 0], ["La", "8g", 0.1309, 0.2482, 0.6206], ["Ga", "2c", 0, 0.5, 0.25], ["Se", "8g", 0.0747, 0.1718, 0.2983], ["Se", "8g", 0.0754, 0.321, 0.9409]], "relaxed_in": "r²SCAN+rVV10", "starting_structure": "a calculated one from the Alexandria database"}, "ground_state": {"method": "r²SCAN+rVV10", "program": "dft", "energy_above_hull_meV_per_atom": 37, "magnetic_order": "none"}, "notes_on_the_results": {"notes": ["The zone's boundary is listed only where a wave doubles the cell. The softest mode there has 43% of its kinetic energy on La, 33% on Se and 24% on Ga. Ga moves furthest.", "The spectrum has no gap wider than 6 cm⁻¹."]}, "run_times": {"this_property": ["r²SCAN+rVV10 single point (14 atoms, 4×4×4 k-mesh): 53 s on 4 vCPUs (Intel Xeon).", "r²SCAN+rVV10 single point, 96 runs: from 16 s (14 atoms, 4×4×4 k-mesh) to 73 s (28 atoms, 32 k-points) on 16 vCPUs (Intel Xeon), summing to 62 min.", "r²SCAN DFPT permittivity and Born charges with their ground state (14 atoms, 45 k-points, further k-points of its own for the field's response): 50 s on 16 vCPUs (Intel Xeon).", "phonopy, phonon spectrum and thermal properties from given force constants (14 atoms): 3 s on 4 vCPUs (AMD EPYC).", "phonopy, phonon density of states from given force constants (14 atoms): 2 s on 4 vCPUs (AMD EPYC).", "phonopy, phonon dispersion from given force constants (14 atoms): 2 s on 4 vCPUs (AMD EPYC).", "Together these used 17 vCPU-hours."]}}